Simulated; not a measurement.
{"material": "PbTiO₃/LaGaO₃ on PbTiO₃(001)", "family": "junctions of perovskite oxides", "design": {"substrate": "PbTiO3", "face": "001", "first": "PbTiO3", "second": "LaGaO3"}, "junction": "PbTiO₃/LaGaO₃ on PbTiO₃(001)", "structure": "perovskite", "substrate": "PbTiO₃", "face": "(001)", "method": {"program": "dft", "version": "0.2.0 for most permittivities and relaxations of superlattices", "settings": "PAW at 520 eV. Each layer is relaxed in r²SCAN as a strained bulk crystal. Its band edges are those of a dielectric-dependent hybrid, which is PBE0 with its share of exact exchange set once to the inverse of the layer's electronic permittivity in r²SCAN. r²SCAN adds the shifts from a finer k-mesh and from spin–orbit coupling. The potentials at the atoms of an r²SCAN superlattice line up the two layers, whose middles are held while the interfaces relax, and the barriers are the mean of its two interfaces'."}, "check_against_measurements": {"summary": "The barrier for holes was compared with five measured junctions (Schafranek et al., 2011; Treske et al., 2015; Baniecki et al., 2017; Kim et al., 2019; Hoffmann et al., 2026), which are too few for a verdict. Two of the five are photoemission values that their authors think 0.3 and 0.4 eV too small, and two more junctions were left out since laboratories disagree. Its mean error was 0.58 eV in a value, more than the measured values' mean size of 0.34 eV, and 0.43 eV in a change between two junctions, which beats predicting no change (0.73 eV) only through one of the five. Two barriers calculated as 1.1 eV were measured as 0.16 and 0.30 eV, and one calculated as −0.54 eV as 0.15 eV. HSE06, which hadn't been chosen beforehand, did better on the same five, with 0.37 eV in a value and 0.16 eV in a change. The barrier for electrons did worse than predicting no change, with a mean error of 1.2 eV on six junctions, whose values were derived from valence offsets and gaps, or from tunnelling fits that their authors call underestimates (Kim et al., 2017 and 2019; Cho et al., 2021). Alloys and the gaps are unchecked.", "properties": {"barrier for holes": {"bar": "missed, with too few cases, an error in a change of 0.43 eV, against a bar of 0.35 and 0.73 for predicting no change, and an error in a value of 0.58 eV, against a bar of 0.17", "least_change_taken_as_resolved": "0.75 eV"}}, "failed": {"barrier for electrons": "an error in a change of 0.83 eV, against a bar of 0.13 and 0.27 for predicting no change"}}, "warnings": "An alloy is one small ordered cell, the interfaces are undoped, and the atoms don't vibrate. Whether a layer could be grown, or would relax its strain, separate or take another structure, is untested. Each bulk layer keeps a centre of inversion, so a ferroelectric is calculated unpolarised. The superlattice's free planes can polarise. In five junctions with a titanate, barring their moves in the plane changed the r²SCAN line-up by up to 0.05 eV. Relaxed in the DFT code's r²SCAN, eleven alloys' lattice constants lay from 0.1% below to 0.8% above the interpolated ones, so an alloy's strains can be out by that much. Two B cations in equal amounts are in rock-salt order, whose gap may be far from a random alloy's. The layers share an AO plane at one interface and a BO₂ plane at the other, and the barriers are the mean of the two. Those planes leave no charge even where the cations' valences differ, so any electron gas is left out.", "definitions": "The barrier for electrons is the second layer's conduction edge less the first's, and that for holes is the first's valence edge less the second's. Of the four methods, the last is the result, and the only one that the check against measurements speaks of. The substrate only sets the lattice in the plane. Strain is positive under tension, against a lattice that in an alloy is interpolated linearly between calculated ones.", "barriers_from_the_first_layer_into_the_second_eV": {"r²SCAN": {"electrons": 1.876, "holes": 0.504}, "HSE06": {"electrons": 1.732, "holes": 0.864}, "dielectric-dependent hybrid": {"electrons": 1.98, "holes": 1.184}, "that hybrid with spin–orbit coupling": {"electrons": 2.021, "holes": 1.176}}, "calculated_alignment": "straddling (type I)", "layers": [{"material": "PbTiO₃", "is_an_ordered_model_of_an_alloy": false, "strains_along_the_cell_vectors_in_the_plane_percent": [0.0, 0.0], "principal_strains_in_the_plane_percent": [-0.0, -0.0], "strain_along_the_growth_percent": -0.04, "mean_bonds_A": {"Ti–O": 1.969}, "mean_B_O_B_angles_degrees": {"in the plane": 175.1, "across the plane": 173.2}, "electronic_permittivity_r2scan": 7.59, "share_of_exact_exchange": 0.132, "orbitals_of_the_edges_r2scan": {"valence": {"O 2p": 0.735, "Pb 6s": 0.264}, "conduction": {"Ti 3d": 0.999}}, "gap_eV": {"r²SCAN": 1.869, "HSE06": 2.681, "dielectric-dependent hybrid": 2.5, "that hybrid with spin–orbit coupling": 2.467}, "structure_before_relaxing_A": {"symbols": ["O", "O", "O", "O", "O", "O", "O", "O", "O", "O", "O", "O", "Ti", "Ti", "Ti", "Ti", "Pb", "Pb", "Pb", "Pb"], "cell": [[5.564, 0.0, 0.0], [0.0, 5.564, 0.0], [0.0, 0.0, 7.869]], "positions": [[1.2519, 1.5301, -0.196717], [4.0339, 1.2519, 0.196717], [1.5301, 4.3121, -0.196717], [4.3121, 4.0339, 0.196717], [0.278211, 0.0, 1.96725], [2.503789, 2.782, 1.96725], [1.2519, 1.5301, 4.131217], [4.0339, 1.2519, 3.737783], [1.5301, 4.3121, 4.131217], [4.3121, 4.0339, 3.737783], [-0.278211, 0.0, 5.90175], [3.060211, 2.782, 5.90175], [0.0, 0.0, 0.0], [2.782, 2.782, 0.0], [0.0, 0.0, 3.9345], [2.782, 2.782, 3.9345], [2.782, 0.0, 1.96725], [0.0, 2.782, 1.96725], [2.782, 0.0, 5.90175], [0.0, 2.782, 5.90175]]}, "structure_after_relaxing_A": {"symbols": ["O", "O", "O", "O", "O", "O", "O", "O", "O", "O", "O", "O", "Ti", "Ti", "Ti", "Ti", "Pb", "Pb", "Pb", "Pb"], "cell": [[5.564, 0.0, 0.0], [0.0, 5.564, 0.0], [0.0, 0.0, 7.865504]], "positions": [[1.386644, 1.395378, 7.780727], [4.168644, 1.386622, 0.084777], [1.395356, 4.177378, 7.780727], [4.177356, 4.168622, 0.084777], [0.11745, 0.000307, 1.966376], [2.66455, 2.782307, 1.966376], [1.386644, 1.395378, 4.017528], [4.168644, 1.386622, 3.847975], [1.395356, 4.177378, 4.017528], [4.177356, 4.168622, 3.847975], [5.44655, -0.000307, 5.899128], [2.89945, 2.781693, 5.899128], [-0.0, 0.0, 0.0], [2.782, 2.782, 0.0], [-0.0, 0.0, 3.932752], [2.782, 2.782, 3.932752], [2.786169, -0.000458, 1.966376], [-0.004169, 2.781542, 1.966376], [2.777831, 0.000458, 5.899128], [0.004169, 2.782458, 5.899128]]}}, {"material": "LaGaO₃", "is_an_ordered_model_of_an_alloy": false, "strains_along_the_cell_vectors_in_the_plane_percent": [1.0, 1.0], "principal_strains_in_the_plane_percent": [1.0, 1.0], "strain_along_the_growth_percent": -0.93, "mean_bonds_A": {"Ga–O": 1.989}, "mean_B_O_B_angles_degrees": {"in the plane": 160.0, "across the plane": 156.5}, "electronic_permittivity_r2scan": 4.64, "share_of_exact_exchange": 0.216, "orbitals_of_the_edges_r2scan": {"valence": {"O 2p": 0.934, "La 5p": 0.015, "La 5d": 0.038, "La 4f": 0.009}, "conduction": {"O 2s": 0.249, "O 2p": 0.092, "Ga 4s": 0.511, "La 5s": 0.013, "La 6s": 0.073, "La 5d": 0.053, "La 4f": 0.008}}, "gap_eV": {"r²SCAN": 4.25, "HSE06": 5.277, "dielectric-dependent hybrid": 5.664, "that hybrid with spin–orbit coupling": 5.665}, "structure_before_relaxing_A": {"symbols": ["O", "O", "O", "O", "O", "O", "O", "O", "O", "O", "O", "O", "Ga", "Ga", "Ga", "Ga", "La", "La", "La", "La"], "cell": [[5.564, 0.0, 0.0], [0.0, 5.564, 0.0], [0.0, 0.0, 7.743706]], "positions": [[1.2519, 1.5301, -0.193615], [4.0339, 1.2519, 0.193615], [1.5301, 4.3121, -0.193615], [4.3121, 4.0339, 0.193615], [0.278168, 0.0, 1.935926], [2.503832, 2.782, 1.935926], [1.2519, 1.5301, 4.065468], [4.0339, 1.2519, 3.678238], [1.5301, 4.3121, 4.065468], [4.3121, 4.0339, 3.678238], [-0.278168, 0.0, 5.807779], [3.060168, 2.782, 5.807779], [0.0, 0.0, 0.0], [2.782, 2.782, 0.0], [0.0, 0.0, 3.871853], [2.782, 2.782, 3.871853], [2.782, 0.0, 1.935926], [0.0, 2.782, 1.935926], [2.782, 0.0, 5.807779], [0.0, 2.782, 5.807779]]}, "structure_after_relaxing_A": {"symbols": ["O", "O", "O", "O", "O", "O", "O", "O", "O", "O", "O", "O", "Ga", "Ga", "Ga", "Ga", "La", "La", "La", "La"], "cell": [[5.564, 0.0, 0.0], [0.0, 5.564, 0.0], [0.0, 0.0, 7.717635]], "positions": [[1.260224, 1.525432, 7.425362], [4.042224, 1.256568, 0.292272], [1.521776, 4.307432, 7.425362], [4.303776, 4.038568, 0.292272], [0.397141, 0.059173, 1.929409], [2.384859, 2.841173, 1.929409], [1.260224, 1.525432, 4.15109], [4.042224, 1.256568, 3.566545], [1.521776, 4.307432, 4.15109], [4.303776, 4.038568, 3.566545], [5.166859, -0.059173, 5.788226], [3.179141, 2.722827, 5.788226], [0.0, 0.0, 0.0], [2.782, 2.782, 0.0], [0.0, 0.0, 3.858817], [2.782, 2.782, 3.858817], [2.811898, -0.126796, 1.929409], [-0.029898, 2.655204, 1.929409], [2.752102, 0.126796, 5.788226], [0.029898, 2.908796, 5.788226]]}}], "superlattice": {"thicknesses_A": {"LaGaO₃": 21.2, "PbTiO₃": 25.6}, "atoms_held": [1, 3, 6, 8, 11, 14, 17, 20, 23, 26, 29, 31, 34, 36, 39, 42, 45, 48, 51, 53, 56, 59, 63, 66, 70, 73, 76, 79, 82, 85, 89, 92, 95, 98, 102, 105, 108, 111, 115, 118], "structure_before_relaxing_A": {"symbols": ["O", "O", "O", "O", "O", "O", "O", "O", "O", "O", "O", "O", "O", "O", "O", "O", "O", "O", "O", "O", "O", "O", "O", "O", "O", "O", "O", "O", "O", "O", "O", "O", "O", "Ga", "Ga", "Ga", "Ga", "Ga", "Ga", "Ga", "Ga", "Ga", "Ga", "Ga", "La", "La", "La", "La", "La", "La", "La", "La", "La", "La", "La", "O", "O", "O", "O", "O", "O", "O", "O", "O", "O", "O", "O", "O", "O", "O", "O", "O", "O", "O", "O", "O", "O", "O", "O", "O", "O", "O", "O", "O", "O", "O", "O", "O", "O", "O", "O", "O", "O", "O", "Ti", "Ti", "Ti", "Ti", "Ti", "Ti", "Ti", "Ti", "Ti", "Ti", "Ti", "Ti", "Ti", "Pb", "Pb", "Pb", "Pb", "Pb", "Pb", "Pb", "Pb", "Pb", "Pb", "Pb", "Pb", "Pb"], "cell": [[5.564, 0.0, 0.0], [0.0, 5.564, 0.0], [0.0, 0.0, 46.786384]], "positions": [[1.260224, 1.525432, 46.494111], [1.260224, 1.525432, 7.425362], [1.260224, 1.525432, 15.142997], [4.042224, 1.256568, 8.009907], [4.042224, 1.256568, 15.727542], [1.521776, 4.307432, 46.494111], [1.521776, 4.307432, 7.425362], [1.521776, 4.307432, 15.142997], [4.303776, 4.038568, 8.009907], [4.303776, 4.038568, 15.727542], [0.397141, 0.059173, 1.929409], [0.397141, 0.059173, 9.647044], [0.397141, 0.059173, 17.364679], [2.384859, 2.841173, 1.929409], [2.384859, 2.841173, 9.647044], [2.384859, 2.841173, 17.364679], [1.260224, 1.525432, 4.15109], [1.260224, 1.525432, 11.868725], [1.260224, 1.525432, 19.58636], [4.042224, 1.256568, 3.566545], [4.042224, 1.256568, 11.28418], [4.042224, 1.256568, 19.001815], [1.521776, 4.307432, 4.15109], [1.521776, 4.307432, 11.868725], [1.521776, 4.307432, 19.58636], [4.303776, 4.038568, 3.566545], [4.303776, 4.038568, 11.28418], [4.303776, 4.038568, 19.001815], [5.166859, 5.504827, 5.788226], [5.166859, 5.504827, 13.505861], [3.179141, 2.722827, 5.788226], [3.179141, 2.722827, 13.505861], [3.179141, 2.722827, 21.223496], [0.0, 0.0, 0.0], [0.0, 0.0, 7.717635], [0.0, 0.0, 15.43527], [2.782, 2.782, 7.717635], [2.782, 2.782, 15.43527], [0.0, 0.0, 3.858817], [0.0, 0.0, 11.576452], [0.0, 0.0, 19.294087], [2.782, 2.782, 3.858817], [2.782, 2.782, 11.576452], [2.782, 2.782, 19.294087], [2.811898, 5.437204, 1.929409], [2.811898, 5.437204, 9.647044], [2.811898, 5.437204, 17.364679], [5.534102, 2.655204, 1.929409], [5.534102, 2.655204, 9.647044], [5.534102, 2.655204, 17.364679], [2.752102, 0.126796, 5.788226], [2.752102, 0.126796, 13.505861], [0.029898, 2.908796, 5.788226], [0.029898, 2.908796, 13.505861], [0.029898, 2.908796, 21.223496], [1.386644, 1.395378, 23.105095], [1.386644, 1.395378, 30.970599], [1.386644, 1.395378, 38.836103], [4.168644, 1.386622, 23.274649], [4.168644, 1.386622, 31.140153], [4.168644, 1.386622, 39.005657], [4.168644, 1.386622, 0.084777], [1.395356, 4.177378, 23.105095], [1.395356, 4.177378, 30.970599], [1.395356, 4.177378, 38.836103], [4.177356, 4.168622, 23.274649], [4.177356, 4.168622, 31.140153], [4.177356, 4.168622, 39.005657], [4.177356, 4.168622, 0.084777], [0.11745, 0.000307, 25.156248], [0.11745, 0.000307, 33.021752], [0.11745, 0.000307, 40.887256], [2.66455, 2.782307, 25.156248], [2.66455, 2.782307, 33.021752], [2.66455, 2.782307, 40.887256], [1.386644, 1.395378, 27.2074], [1.386644, 1.395378, 35.072904], [1.386644, 1.395378, 42.938408], [4.168644, 1.386622, 27.037847], [4.168644, 1.386622, 34.903351], [4.168644, 1.386622, 42.768855], [1.395356, 4.177378, 27.2074], [1.395356, 4.177378, 35.072904], [1.395356, 4.177378, 42.938408], [4.177356, 4.168622, 27.037847], [4.177356, 4.168622, 34.903351], [4.177356, 4.168622, 42.768855], [5.44655, 5.563693, 21.223496], [5.44655, 5.563693, 29.089], [5.44655, 5.563693, 36.954504], [5.44655, 5.563693, 44.820008], [2.89945, 2.781693, 29.089], [2.89945, 2.781693, 36.954504], [2.89945, 2.781693, 44.820008], [0.0, 0.0, 23.189872], [0.0, 0.0, 31.055376], [0.0, 0.0, 38.92088], [2.782, 2.782, 23.189872], [2.782, 2.782, 31.055376], [2.782, 2.782, 38.92088], [2.782, 2.782, 0.0], [0.0, 0.0, 27.122624], [0.0, 0.0, 34.988128], [0.0, 0.0, 42.853632], [2.782, 2.782, 27.122624], [2.782, 2.782, 34.988128], [2.782, 2.782, 42.853632], [2.786169, 5.563542, 25.156248], [2.786169, 5.563542, 33.021752], [2.786169, 5.563542, 40.887256], [5.559831, 2.781542, 25.156248], [5.559831, 2.781542, 33.021752], [5.559831, 2.781542, 40.887256], [2.777831, 0.000458, 21.223496], [2.777831, 0.000458, 29.089], [2.777831, 0.000458, 36.954504], [2.777831, 0.000458, 44.820008], [0.004169, 2.782458, 29.089], [0.004169, 2.782458, 36.954504], [0.004169, 2.782458, 44.820008]]}, "structure_after_relaxing_A": {"symbols": ["O", "O", "O", "O", "O", "O", "O", "O", "O", "O", "O", "O", "O", "O", "O", "O", "O", "O", "O", "O", "O", "O", "O", "O", "O", "O", "O", "O", "O", "O", "O", "O", "O", "Ga", "Ga", "Ga", "Ga", "Ga", "Ga", "Ga", "Ga", "Ga", "Ga", "Ga", "La", "La", "La", "La", "La", "La", "La", "La", "La", "La", "La", "O", "O", "O", "O", "O", "O", "O", "O", "O", "O", "O", "O", "O", "O", "O", "O", "O", "O", "O", "O", "O", "O", "O", "O", "O", "O", "O", "O", "O", "O", "O", "O", "O", "O", "O", "O", "O", "O", "O", "Ti", "Ti", "Ti", "Ti", "Ti", "Ti", "Ti", "Ti", "Ti", "Ti", "Ti", "Ti", "Ti", "Pb", "Pb", "Pb", "Pb", "Pb", "Pb", "Pb", "Pb", "Pb", "Pb", "Pb", "Pb", "Pb"], "cell": [[5.564, 0.0, 0.0], [0.0, 5.564, 0.0], [0.0, 0.0, 46.786384]], "positions": [[1.358133, 1.452092, 46.699586], [1.260224, 1.525432, 7.425362], [1.250169, 1.53209, 15.13929], [4.042224, 1.256568, 8.009907], [4.028562, 1.241151, 15.71882], [1.476042, 4.22168, 46.696224], [1.521776, 4.307432, 7.425362], [1.527392, 4.313406, 15.150708], [4.303776, 4.038568, 8.009907], [4.307491, 4.031344, 15.725003], [0.350684, 0.049446, 1.953063], [0.397141, 0.059173, 9.647044], [0.378028, 0.063646, 17.35241], [2.450901, 2.813849, 1.948667], [2.384859, 2.841173, 9.647044], [2.406538, 2.820044, 17.349575], [1.244315, 1.549178, 4.140481], [1.260224, 1.525432, 11.868725], [1.21916, 1.54131, 19.538792], [4.023657, 1.24784, 3.588761], [4.042224, 1.256568, 11.28418], [4.048634, 1.264614, 19.025446], [1.540754, 4.326463, 4.131462], [1.521776, 4.307432, 11.868725], [1.464388, 4.250056, 19.494173], [4.316642, 4.025017, 3.587228], [4.303776, 4.038568, 11.28418], [4.299426, 4.021738, 19.037864], [5.172646, 5.504038, 5.791232], [5.166859, 5.504827, 13.505861], [3.175655, 2.724866, 5.797877], [3.179141, 2.722827, 13.505861], [3.07552, 2.741485, 21.246998], [-0.001733, -0.056881, 0.002569], [0.0, 0.0, 7.717635], [-0.006282, 0.000916, 15.430509], [2.782, 2.782, 7.717635], [2.785981, 2.777469, 15.430353], [-0.012345, 0.009257, 3.864749], [0.0, 0.0, 11.576452], [-0.003261, -0.006105, 19.279134], [2.793343, 2.788381, 3.880576], [2.782, 2.782, 11.576452], [2.760013, 2.771014, 19.279783], [2.786676, 5.462897, 1.927489], [2.811898, 5.437204, 9.647044], [2.803333, 5.43244, 17.368975], [5.550227, 2.688093, 1.93172], [5.534102, 2.655204, 9.647044], [5.544284, 2.659574, 17.363025], [2.751932, 0.132185, 5.789404], [2.752102, 0.126796, 13.505861], [0.030486, 2.915893, 5.791036], [0.029898, 2.908796, 13.505861], [-0.003739, 2.907482, 21.178859], [1.318675, 1.410175, 22.97545], [1.386644, 1.395378, 30.970599], [1.375194, 1.462573, 38.83528], [4.14277, 1.329386, 23.29526], [4.168644, 1.386622, 31.140153], [4.181416, 1.447103, 38.997119], [4.131509, 1.370528, 0.282976], [1.376602, 4.109649, 23.001867], [1.395356, 4.177378, 30.970599], [1.415863, 4.245441, 38.838867], [4.232105, 4.068225, 23.294106], [4.177356, 4.168622, 31.140153], [4.167935, 4.225196, 38.994051], [4.206942, 4.122185, 0.303883], [0.149849, -0.091411, 25.145473], [0.11745, 0.000307, 33.021752], [0.122181, 0.091468, 40.893614], [2.631146, 2.685615, 25.143687], [2.66455, 2.782307, 33.021752], [2.670903, 2.871515, 40.895704], [1.413699, 1.312131, 27.205101], [1.386644, 1.395378, 35.072904], [1.382377, 1.462654, 42.959769], [4.154072, 1.315826, 27.025586], [4.168644, 1.386622, 34.903351], [4.202311, 1.46579, 42.768591], [1.369188, 4.096493, 27.208959], [1.395356, 4.177378, 35.072904], [1.413405, 4.243553, 42.965154], [4.182347, 4.105791, 27.029143], [4.177356, 4.168622, 34.903351], [4.151933, 4.237603, 42.77377], [5.327711, 5.485176, 21.253989], [5.44529, 5.494444, 29.084648], [5.44655, 5.563693, 36.954504], [5.404092, 5.651535, 44.827388], [2.898931, 2.71151, 29.084077], [2.89945, 2.781693, 36.954504], [2.962386, 2.845397, 44.835647], [-0.028112, 0.118319, 23.151698], [0.0, 0.0, 31.055376], [-0.009155, -0.102485, 38.929915], [2.800161, 2.898255, 23.154732], [2.782, 2.782, 31.055376], [2.781763, 2.682576, 38.911477], [2.745498, 2.726089, -0.015338], [0.007509, 0.117474, 27.109414], [0.0, 0.0, 34.988128], [-0.025615, -0.131143, 42.900039], [2.782449, 2.903132, 27.114251], [2.782, 2.782, 34.988128], [2.787045, 2.655392, 42.848618], [2.783905, 5.795553, 25.16653], [2.786169, 5.563542, 33.021752], [2.746433, 5.339919, 40.8898], [5.580019, 2.999795, 25.154964], [5.559831, 2.781542, 33.021752], [5.562104, 2.548564, 40.887657], [2.72056, 0.115468, 21.123842], [2.788848, 0.162244, 29.095086], [2.777831, 0.000458, 36.954504], [2.729014, -0.205587, 44.827183], [0.002786, 2.94564, 29.097357], [0.004169, 2.782458, 36.954504], [-0.011056, 2.564898, 44.814513]]}}, "run_times": ["r²SCAN relaxation of a strained layer in the DFT code, 4 runs (20 atoms): 33 to 61 s each on 16 vCPUs (AMD EPYC).", "r²SCAN bands and permittivity of a strained layer in the DFT code, 2 runs (20 atoms): 56 to 102 s each on 16 vCPUs (AMD EPYC, Intel Xeon).", "r²SCAN, HSE06, dielectric-dependent hybrid and spin–orbit levels of a strained layer in the DFT code, 2 runs (20 atoms): 115 to 222 s each on 16 vCPUs (AMD EPYC).", "r²SCAN relaxation of the superlattice (120 atoms): 489 s on 16 vCPUs (AMD EPYC)."]}